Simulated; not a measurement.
{"formula": "La2Rh2Pd4B", "space_group": "P4/mmm", "property": "Bader charges", "method": {"name": "r²SCAN, with Bader's analysis of the density", "program": "our DFT code", "known_error": "In our tests on over 100 crystals, our DFT code's and VASP's mean charges of an element differed by 0.01 e in the median, and by about 0.3 e at most, in perchlorates, where our DFT code's match a calculation with all the electrons."}, "notes": ["Sites are numbered by element in the order of the structure's list, and are given only where an element's atoms differ by 0.05 e or more.", "A Bader charge is not an oxidation state: in a salt it's usually smaller, and in an alloy it also counts how the atoms share the space.", "Our own script averages the atoms' charges, and gives any maximum of the density on a bond between two like atoms of a non-metal or metalloid to those atoms.", "Electrons between the atoms, as in an electride, count as an atom's unless the density has a maximum there."], "values": {"mean_charges_e": {"La": 1.49, "Rh": -0.54, "Pd": -0.47, "B": -0.04}, "charges_of_unlike_sites_e": {"Pd1": -0.5, "Pd2": -0.44}, "mean_basin_volumes_Å3": {"La": 18.3, "Rh": 17.6, "Pd": 18.3, "B": 7.2}}, "structure": {"cell": {"a": 4.276, "c": 8.335}, "sites": [["La", "2g", 0, 0, 0.2497], ["Rh", "2e", 0, 0.5, 0.5], ["Pd", "2f", 0, 0.5, 0], ["Pd", "2h", 0.5, 0.5, 0.2397], ["B", "1d", 0.5, 0.5, 0.5]], "relaxed_in": "r²SCAN", "starting_structure": "a calculated one, made by putting other elements into a structure from the Materials Project or the Crystallography Open Database and relaxing it with the learned potential PET-OMat"}, "ground_state": {"method": "r²SCAN", "program": "our DFT code", "energy_above_hull_meV_per_atom": 0, "magnetic_order": "none"}, "run_times": {"this_property": ["Our DFT code, r²SCAN single point with Bader charges (9 atoms, 576 k-points): 32 s on 4 vCPUs (AMD EPYC)."]}}